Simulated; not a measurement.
{"formula": "AgNO3", "space_group": "R3c", "property": "point defect", "of": {"defect": "interstitial Cu"}, "method": {"name": "HSE06 supercell at one k-point, with the atoms held where r²SCAN left them after a search in PBEsol, and corrected for its size", "program": "VASP 6.6.1, with our DFT code for the band gap and the permittivities, and pydefect 0.10.1 for the correction"}, "notes": ["Charges from +3 to −1 were calculated, in a supercell of 60 atoms whose images lie 9.6 Å apart. There, at one mean-value k-point, away from Γ, VASP relaxed ten defect structures with PBEsol, and then, with r²SCAN, the best at each charge that the defect held. A relaxation stops, often at its first step in the second functional, once it is predicted to gain under 4 meV more in the first or 8 meV in the second, and that gain is counted. One that runs out of steps may have up to 50 meV left. The size correction (after Kumagai and Oba) uses a static permittivity of 7.4 to 7.5 by axis.", "VASP then ran HSE06 on four of the defect's structures and on the perfect cell, with the atoms held. Those are the states that were stable in r²SCAN or might become so, with any other spin that lay lowest in PBEsol but that neither of the two could hold, and the hybrid hasn't tested any other charge. The valence-band top is the perfect cell's highest level, moved by r²SCAN's step from its k-point to the true top, and the gap of 3.6 eV is HSE06's by our DFT code.", "Only its likeliest places were calculated, so a lower one may have been missed. Only the nearest neighbours are listed, so longer bonds may be left out.", "The remaining notes are on the crystal's structure and ground state.", "r²SCAN puts Cu's and Ag's filled d levels too high, so such a compound's gap is typically 0.8 to 1.5 eV too narrow, and can close."], "caution": "Some of these results are doubtful; see the notes after them.", "values": {"host_band_gap_eV": 3.58, "stable_charges": null, "transition_levels": [{"charges": "+1/-1", "above_valence_band_eV": null, "below_conduction_band_eV": null}]}, "structure": {"cell": {"a": 5.155, "c": 16.388}, "sites": [["Ag", "6a", 0, 0, 0], ["N", "6a", 0, 0, 0.2246], ["O", "18b", 0.1263, 0.3981, 0.3907]], "relaxed_in": "r²SCAN", "starting_structure": "a calculated one from the Materials Project"}, "ground_state": {"method": "r²SCAN", "program": "our DFT code", "energy_above_hull_meV_per_atom": 0, "magnetic_order": "none"}, "notes_on_the_results": {"notes": ["The study in r²SCAN has these doubts. At a charge of −1, but for the move of the conduction-band bottom to HSE06's, electrons are bound hardly more deeply than in the perfect crystal, if at all, and may lie on the host. So that charge isn't counted. Whether a charge more negative than +1 is stable isn't known, since that turns on an energy that this method can't give. The hybrid ran only on its structures, so a level beside a charge of −1 isn't settled here either.", "As the Fermi level rises through the gap, the defect's charge seems to go from +1 to −1. (+1/−1) isn't settled, and came out 2.90 eV above the valence-band top and 0.68 eV below the conduction-band bottom. It takes more than one electron at once, but there the charge 0 lies 0.03 eV higher, so near that a negative U isn't shown.", "Counting from the valence-band top, the study from r²SCAN's energies, in the same gap, has (+1/−1) at 2.67 eV. Not all of that study's levels are settled.", "At a charge of +1, it has 3 O at 1.92 to 1.96 Å, and one Ag atom has moved 0.9 Å away from it. At a charge of −1, it has 3 O at 1.88 to 2.19 Å.", "At a charge of +2, HSE06 leaves a force of 0.9 eV/Å, net of any in the perfect cell, on an atom of a localised state that misses being stable by 0.03 eV, so that state might gain up to some tenths of an eV by relaxing.", "At a charge of −1 at least one starting structure didn't settle, or rearranged the whole cell, and is left out. Where Cu has a partly filled d or f shell, its levels are less sure, since its structures and spins come from semilocal functionals, and a hybrid too can misplace such a shell.", "HSE06 often makes so wide a gap too narrow, by a few tenths of an eV or, in the widest, by over 2 eV, so levels may lie further from one edge or both than is given, and one just inside the true gap may be missed.", "Another form of this crystal is 4 meV per atom lower, so this one may be unstable to a distortion that this supercell can't hold."], "on_the_method": {"known_error": "This sort of defect wasn't checked systematically, but donors' levels deeper than 0.1 eV were 0.3 eV from measured ones on average, and anion vacancies' 0.5 eV."}}, "run_times": {"this_property": ["Our DFT code, r²SCAN single point (10 atoms, 108 k-points): 4 s on 4 vCPUs (AMD EPYC).", "Our DFT code, HSE06 single point with band energies (10 atoms, 108 k-points, bands at 1 k-point): 16 s on 16 vCPUs (AMD EPYC).", "Our DFT code, r²SCAN single point with band energies (10 atoms, 196 k-points, bands at 4 k-points): 11 s on 4 vCPUs (Intel Xeon).", "Our DFT code, r²SCAN DFPT Γ-point phonons, permittivity and Born charges with their ground state (10 atoms, 128 k-points, further k-points of its own for the field's response): 27 s on 4 vCPUs (AMD EPYC 9R45).", "pydefect, finite-size charge corrections, 14 runs: 1 to 5 s each on 4 vCPUs, summing to 38 s.", "Its runs, timed or not, include those on the perfect crystal, and the semilocal search for the defect's structures."]}}